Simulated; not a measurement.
{"property": "local vibrational modes of a defect", "host": "germanium", "formula": "Ge", "defect": "B on a site of Ge paired with S on a site of Ge", "symbol": "B_Ge–S_Ge", "charge": "+1", "space_group_of_the_host": "Fd-3m", "series": ["Local modes of B on a site of Ge paired with another defect, in germanium", "Local modes of B_Ge–S_Ge in germanium, by charge", "Local modes of B_Ge–S_Ge(+1) across hosts"], "method": "Every value is calculated by DFT, and not measured, in the plane-wave PAW program VASP 6.6.1, and is in the meta-GGA r²SCAN unless it's under another method's name. The cell has 64 sites, on the measured lattice (at 298 K, doi:10.1107/S0021889875010965), with a shifted 2×2×2 k-mesh, a cutoff of 500 eV and the PAW files B_GW, Ge_d and S_GW. Its charge has a uniform background, and its forces no correction for that. Each run began with a rough one in PBEsol, from neutral atoms, whose mismatch in charge can set off a BRMIX warning there. The form and spin that it starts from were the lowest at this charge in HSE06, in a search of many sites, shapes and spins in our DFT code, on an earlier build, in which this charge is stable for some Fermi levels. That leaves out states whose carrier spreads into the host's bands. Such a search misses a lower form in about 4% of cases. r²SCAN relaxed that start, and moved each light atom (B#1 and S#2) by ±0.02 Å along three axes. The other force constants began as the perfect supercell's in r²SCAN, with guessed springs for new bonds. Those that a local mode needs were then calculated, by further moves along it, until at least 95% of it lay along calculated moves. That analysis is by our own code. To compare methods, r²SCAN, the screened hybrid HSE06 and the GGAs PBEsol and RPBE were each set to relax the defect in a cell of 64 sites with one k-point, and to move it there along the highest of those modes, up to three (only the highest of a degenerate set), allowing for a small change in their shape. All keep that one lattice. Each method's own would change its values. There is no dispersion term, spin–orbit coupling, temperature or zero-point expansion of the lattice.", "lab_check": "For modes of heavier atoms, r²SCAN passed a check against 45 measured lines in semiconductors, with none in an oxide. It found no mode for one. Its harmonic values of the rest were 2.0% off on average and 9% at worst, and its changes between defects in one host were 8% off, with the right sign in 269 of the 270 that were over 3%. HSE06 was about 2% off, and PBEsol and RPBE 3 to 4% too low. Over both H and heavier atoms, 45 isotope shifts were 4.6% off. Most of the measured lines were read in abstracts, reviews and tables, and no mode in a gap of the host's bands was among them.", "known_error": "No larger cell was tried in this host. In silicon, a cell of this size with this k-mesh mostly gave wavenumbers up to 3% lower than one of 216 sites, and another structure for H beside Pt or Ag. Harder PAW files at 950 eV changed 115 defects' modes by 0.5% on average and 7% at most. Moving every atom changed three defects' by at most 0.2%. A mode near a band's edge can count as local in one cell and not in another, and one can be missed if it's weakly localised, above all in a gap, or if it lies mostly on a displaced neighbour. Under 1,000 cm⁻¹ HSE06's values, which come from its forces, are now and then rough. ", "definitions": "A local mode here lies outside the perfect crystal's phonon bands (over 1% above their top, or in a gap and 2.5% clear of them), and has at least 30% of its kinetic energy on the light atoms and their neighbours. The defect's other atoms may have modes of their own, which are given apart, and only where they were calculated and lie over 2% above the bands. The point group is that of the atoms within about 3 Å of the defect, to 0.05 Å. Modes that it makes degenerate are given as one, at their mean, since the cell's shape and its k-points can split them, and can lower the point group too. Wavenumbers are harmonic unless they're called anharmonic, and are for each element's commonest isotope. Whether a mode shows in infrared absorption or Raman scattering isn't calculated. A light atom's force constants and own wavenumbers are with every other atom held, along its three principal axes, and aren't lines of a spectrum. Its quartiles are those of the wavenumbers among which its kinetic energy along that axis is shared once all atoms move. Inside the host's bands these are rough, since they rest mostly on the perfect crystal's force constants, and are no sharp lines. A small v is a vacancy.", "structure_in_r²SCAN": {"shape": "One B lies 0.53 Å from a 4-fold site of Ge, with 3 Ge at 2.09 Å. One S lies on a 4-fold site of Ge, with 3 Ge at 2.43 Å and 1 B at 3.08 Å. Those two atoms are 3.08 Å apart.", "point_group": "C3v", "atoms_Å": {"B#1": "0.000 0.000 0.000", "S#2": "1.776 -1.776 1.777", "Ge#3": "1.528 1.010 -1.010", "Ge#4": "-1.010 1.010 1.528", "Ge#5": "-1.010 -1.528 -1.010", "Ge#6": "0.339 -3.165 3.165", "Ge#7": "3.164 -0.338 3.166", "Ge#8": "3.164 -3.165 0.339"}, "largest_force_left_eV/Å": 0.004}, "electrons_in_r²SCAN": {"net_spin_μB": 0, "least_gap_within_one_spin_at_the_k_point_eV": 0.62, "energies_of_other_net_spins_above_it_unrelaxed_with_64_sites_and_one_k_point_eV": {"2 μB": 0.62}}, "top_of_the_host's_phonon_bands_in_r²SCAN": "297 cm⁻¹, from the force constants of a perfect cell of 216 sites.", "local_modes": [{"r²SCAN_wavenumber_cm⁻¹": 612, "degeneracy": 2, "split_in_this_cell_into_cm⁻¹": [612, 611], "lies": "106% above the host's phonon bands", "shares_of_its_kinetic_energy": {"B#1": 0.92, "Ge#3": 0.03, "Ge#4": 0.03, "Ge#5": 0.03}, "isotopes_in_r²SCAN": [{"change": "¹⁰B in place of ¹¹B at B#1", "wavenumber_cm⁻¹": 639, "shift_cm⁻¹": 27.5}], "by_method_with_64_sites_and_one_k_point_cm⁻¹": {"r²SCAN": 622, "HSE06": 632, "PBEsol": 621, "RPBE": 630}, "methods'_range_as_%_of_their_mean": 1.7}, {"r²SCAN_wavenumber_cm⁻¹": 328, "degeneracy": 1, "lies": "11% above the host's phonon bands", "shares_of_its_kinetic_energy": {"B#1": 0.8, "Ge#3": 0.04, "Ge#4": 0.03, "Ge#5": 0.03, "S#2": 0.02}, "moves_for_a_longest_of_1": {"B#1": "0.58 -0.58 0.58", "S#2": "0.06 -0.06 0.06", "Ge#3": "-0.02 0.06 -0.05", "Ge#4": "-0.05 0.05 -0.02", "Ge#5": "-0.06 0.02 -0.05"}, "changes_of_bonds_with_those_moves": {"B#1–Ge#5": 0.17, "B#1–Ge#3": 0.18, "B#1–Ge#4": 0.17}, "direction_of_B#1's_move": "0° from a ⟨111⟩ direction", "isotopes_in_r²SCAN": [{"change": "¹⁰B in place of ¹¹B at B#1", "wavenumber_cm⁻¹": 341, "shift_cm⁻¹": 13.0}, {"change": "³⁴S in place of ³²S at S#2", "wavenumber_cm⁻¹": 328, "shift_cm⁻¹": -0.2}], "by_method_with_64_sites_and_one_k_point_cm⁻¹": {"r²SCAN": 332, "HSE06": 333, "PBEsol": 299, "RPBE": 300}, "methods'_range_as_%_of_their_mean": 10.7}], "light_atoms_in_r²SCAN": [{"atom": "B#1", "neighbours_Å": {"Ge#5": 2.092, "Ge#3": 2.092, "Ge#4": 2.092}, "principal_axes": [{"axis": "-0.37 -0.82 -0.44", "force_constant_eV/Å²": 14.1, "own_wavenumber_cm⁻¹": 590, "quartiles_cm⁻¹": [610, 610, 610]}, {"axis": "0.73 0.04 -0.69", "force_constant_eV/Å²": 14.1, "own_wavenumber_cm⁻¹": 589, "quartiles_cm⁻¹": [610, 610, 610]}, {"axis": "0.58 -0.58 0.58", "force_constant_eV/Å²": 3.83, "own_wavenumber_cm⁻¹": 308, "quartiles_cm⁻¹": [330, 330, 330]}]}, {"atom": "S#2", "neighbours_Å": {"Ge#7": 2.434, "Ge#6": 2.434, "Ge#8": 2.434}, "principal_axes": [{"axis": "-0.37 0.45 0.81", "force_constant_eV/Å²": 6.85, "own_wavenumber_cm⁻¹": 241, "quartiles_cm⁻¹": [230, 260, 260]}, {"axis": "0.73 0.68 -0.05", "force_constant_eV/Å²": 6.85, "own_wavenumber_cm⁻¹": 241, "quartiles_cm⁻¹": [230, 260, 260]}, {"axis": "-0.58 0.58 -0.58", "force_constant_eV/Å²": 4.05, "own_wavenumber_cm⁻¹": 185, "quartiles_cm⁻¹": [140, 170, 220]}]}], "bonds_by_method_with_64_sites_and_one_k_point_Å": {"mean from B#1 to Ge#5, Ge#3 and Ge#4": {"r²SCAN": 2.085, "HSE06": 2.089, "PBEsol": 2.073, "RPBE": 2.076}, "mean from S#2 to Ge#7, Ge#6 and Ge#8": {"r²SCAN": 2.426, "HSE06": 2.422, "PBEsol": 2.426, "RPBE": 2.433}}, "host_crystal": {"primitive_cell_Å": ["0.0000 2.8289 -2.8289", "-2.8285 -2.8288 0.0000", "0.0000 2.8289 2.8289"], "supercell_matrices": {"64 sites": [[2, 4, 2], [2, 0, 2], [2, 0, -2]]}}, "run_times": ["r²SCAN relaxation, force constants and local modes, in VASP, in the small cell, on a 2×2×2 k-mesh (64 atoms): 9,801 s on 32 vCPUs (Intel Xeon).", "r²SCAN relaxation and displacements, in VASP, in the small cell (64 atoms): 1,756 s on 16 vCPUs (AMD EPYC).", "HSE06 relaxation and displacements, in VASP, in the small cell (64 atoms): 2,858 s on 32 vCPUs (AMD EPYC).", "PBEsol relaxation and displacements, in VASP, in the small cell (64 atoms): 721 s on 16 vCPUs (AMD EPYC).", "RPBE relaxation and displacements, in VASP, in the small cell (64 atoms): 508 s on 16 vCPUs (AMD EPYC).", "r²SCAN single point at another spin, in VASP, in the small cell (64 atoms): 268 s on 32 vCPUs (Intel Xeon)."]}